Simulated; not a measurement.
{"what": "The passage of one Br atom through graphene with a single C vacancy.", "series": ["Non-metal atoms through graphene with a single C vacancy (the atom changes)", "Br atoms through openings in graphene (the opening changes)"], "method": "Plane-wave PAW DFT in VASP 6.6.1, with Gaussian smearing of 0.05 eV, and a correction of the energy for the cell's dipole. Structures, and every value that names no other method, are from r²SCAN+rVV10 on a shifted 2×2 k-mesh, at its own lattice constant. Structures, paths and vibrations are on quicker settings (450 eV, coarser grids and softer datasets), and the values under energies are single points at 500 eV. At each minimum and top the next lower total moment was tried too. So was the next higher, if the free guest and the empty sheet have that much, if moments were opposed, or if the gap for turning a spin was under 1.2 eV. Where a low-lying state had two or more unpaired electrons on separate atoms, one start with those opposed was tried as well. The values of HSE06+D3(BJ), rev-vdW-DF2, RPBE+D3(0) are single points at those structures, from r²SCAN+rVV10's lowest spin state and any of another total within 0.4 eV, and not their own minima or saddles. D3 is added by the library dftd3, with no three-body term. Each value under energies includes the change that r²SCAN+rVV10 gave on a shifted 4×4 k-mesh. The periodic cell is neutral, with one guest, and the sheet free-standing, with no substrate or field. Spin is collinear, with no spin–orbit coupling. Energies are static, with no zero-point or thermal terms, except where they say so.", "search": "The learned potential PET-MAD-S 1.6 proposed the structures: it dropped the atom on up to ten spots of each face (or of one, where they're alike) and put it at 16 random places in the sheet, all within 2.3 Å of the defect's middle, and relaxed 14 ways through, of which 1 had its minima relaxed in DFT. The minima and tops given here were then relaxed in r²SCAN+rVV10, with every atom free and the cell fixed, by our own optimiser. A hop's images were roughly relaxed across it, each with a spring to its proposed place, and its saddle was then converged with no spring. A saddle's order was tested only in the guest's own vibrations. The atom was also dropped into the widest channel in r²SCAN+rVV10 itself, and straight over the potential's best landing if that lay within the sheet and no other drop had reached it. The path is the lowest over all those hops, which may be joined through copies by symmetry. Hops that looked far lower than the highest weren't climbed. No path was tried on which the atom stays behind in place of one of the sheet's, or carries one away, so a lower route may exist.", "lab_check": "This kind missed its only measured barrier: r²SCAN+rVV10 gives 4.2 eV for H through flat graphene, four times the 1.0 eV that one lab infers for it (Sun et al., arXiv:1912.09220), perhaps of another process. H's binding to graphene is within 3% of a value inferred from its lifetime on graphite, and Si's bond in graphene's vacancy within 4% of its imaged length. Six of seven observed sites or moments are right. The exception is H on h-BN, which is seen on B in a thin film, and here rests unbonded. Nothing is checked for the chalcogenides, or for a barrier at a defect.", "known_errors": "The search can miss a lower path or minimum. Two random cases that were searched again, harder and from another seed, gave the same within 1 meV, which is too few to say how often. The cell's size is still untested for atoms. The other functionals are at the main one's lattice constant, so part of their spread is strain. In graphene and h-BN, RPBE gains about 0.8 eV for each Å by which the sheet's bonds lengthen in all, which can be most of a low barrier, and rev-vdW-DF2 a third of that. ", "definitions": "A minimum counts if the guest has pulled none of the sheet's atoms from its place and lies within 3.1 Å of the defect's axis, or else only where no other was found. A landing is the lowest such one that an atom dropped from that side relaxed into, which can lie within the sheet, or any lower one on the paths at over 0.5 Å from the middle on that side, if the way from there has the same top. A barrier is the path's top over that landing, so it leaves out the energy to get away again afterwards. The binding energy is the free atom's and the empty sheet's, less that of the deepest minimum that counts, which needn't lie on the path. A height is over the sheet's middle plane, as that lies about the atom. ", "empty_sheet": {"cell": "C71", "lattice_constant_A": 2.456, "faces_are_alike": true, "widest_straight_channel_radius_to_the_nuclei_A": 1.4, "buckling_A": 0.0, "cell_moment_muB": {"r²SCAN+rVV10": 2.0, "HSE06+D3(BJ)": 2.0, "rev-vdW-DF2": 1.85, "RPBE+D3(0)": 1.96}, "about": "It was relaxed from the lowest form that an earlier search, in our DFT code, had found from starts near the plain cut. One whose atoms have hopped to other sites could be lower.", "largest_move_as_the_opening_relaxed_A": 0.2}, "free_atom_moment_muB": {"r²SCAN+rVV10": 1.0, "HSE06+D3(BJ)": 1.0, "rev-vdW-DF2": 1.0, "RPBE+D3(0)": 1.0}, "outcome": "In r²SCAN+rVV10 the top lies 3.1 eV over the free atom, so a landed atom leaves the sheet more easily than it passes, unless leaving has as high a barrier, which wasn't calculated.", "energies": {"barrier_from_above_eV": {"r²SCAN+rVV10": 5.43, "HSE06+D3(BJ)": 5.33, "rev-vdW-DF2": 5.53, "RPBE+D3(0)": 6.01}, "binding_energy_eV": {"r²SCAN+rVV10": 2.37, "HSE06+D3(BJ)": 2.39, "rev-vdW-DF2": 2.69, "RPBE+D3(0)": 2.59}, "top_over_the_free_atom_eV": {"r²SCAN+rVV10": 3.06, "HSE06+D3(BJ)": 2.93, "rev-vdW-DF2": 2.85, "RPBE+D3(0)": 3.43}, "deepest_minimum_over_half_a_molecule_of_Br₂_eV": {"r²SCAN+rVV10": -1.21, "HSE06+D3(BJ)": -1.24, "rev-vdW-DF2": -1.45, "RPBE+D3(0)": -1.47}, "top_over_half_a_molecule_of_Br₂_eV": {"r²SCAN+rVV10": 4.22, "HSE06+D3(BJ)": 4.08, "rev-vdW-DF2": 4.08, "RPBE+D3(0)": 4.54}, "deepest_minimum_over_an_adatom_on_the_perfect_sheet_eV": {"r²SCAN+rVV10": -1.63, "HSE06+D3(BJ)": -1.81, "rev-vdW-DF2": -1.82, "RPBE+D3(0)": -1.78}, "top_over_an_adatom_on_the_perfect_sheet_eV": {"r²SCAN+rVV10": 3.81, "HSE06+D3(BJ)": 3.51, "rev-vdW-DF2": 3.71, "RPBE+D3(0)": 4.23}}, "agreement": {"barrier_from_above": "The 4 functionals span 0.68 eV (13% of r²SCAN+rVV10's value), and agree on the sign.", "binding_energy": "The 4 functionals span 0.32 eV (14% of r²SCAN+rVV10's value), and agree on the sign.", "top_over_the_free_atom": "The 4 functionals span 0.58 eV (19% of r²SCAN+rVV10's value), and agree on the sign."}, "the_guest's_vibrations_per_cm": {"about": "Harmonic, and negative where imaginary. The sheet is held still, so the top's lowest, which is taken as the one along the path, can be real. Those under about 100, or 200 for H, are within the noise.", "at_the_landing_from_above": [88, 106, 239], "at_the_top": [-167, 342, 383]}, "what_zero_point_energy_would_add_to_the_barrier_eV": 0.02, "rates": {"about": "Passages a second of an atom at the upper landing, by harmonic transition-state theory with no tunnelling: the prefactor times exp(−barrier/kT). The prefactor has only the guest's own vibrations and zero-point energy, with the sheet held still and soft or imaginary modes taken as at least 50 cm⁻¹, so it's rough, by a factor of ten or more. It leaves out getting away on the far side, and the atom's leaving, pairing or etching the sheet by easier ways.", "at_25_C": {"log10_of_the_prefactor_per_s": 11.6, "log10_of_the_rate_per_s": {"r²SCAN+rVV10": -80.2, "HSE06+D3(BJ)": -78.5, "rev-vdW-DF2": -81.8, "RPBE+D3(0)": -90.0}, "spread_in_decades": 11.5}, "at_400_C": {"log10_of_the_prefactor_per_s": 11.7, "log10_of_the_rate_per_s": {"r²SCAN+rVV10": -29.0, "HSE06+D3(BJ)": -28.2, "rev-vdW-DF2": -29.7, "RPBE+D3(0)": -33.3}, "spread_in_decades": 5.1}}, "landing_from_above": {"height_A": 2.24, "nearest_neighbours_A": {"C": [1.91]}, "moment_in_the_guest's_paw_sphere_muB": 0.01, "guest_bader_charge_e": -0.05, "largest_move_of_a_sheet_atom_A": 1.03, "cell_moment_muB": {"r²SCAN+rVV10": 1.0, "HSE06+D3(BJ)": 1.0, "rev-vdW-DF2": 0.87, "RPBE+D3(0)": 0.98}}, "top_of_the_path": {"height_A": -0.21, "nearest_neighbours_A": {"C": [1.79, 1.79, 2.13]}, "moment_in_the_guest's_paw_sphere_muB": 0.05, "guest_bader_charge_e": 0.43, "largest_move_of_a_sheet_atom_A": 1.53, "cell_moment_muB": {"r²SCAN+rVV10": 1.0, "HSE06+D3(BJ)": 1.0, "rev-vdW-DF2": 1.0, "RPBE+D3(0)": 1.0}, "energy_of_deforming_the_sheet_alone_eV": 3.56}, "path": {"about": "From above to below, in r²SCAN+rVV10 on the quicker settings and the coarser mesh. Energies count from the landing from above, and the images' include the smearing's entropy. Images are only roughly relaxed, on springs, and can lie a few per cent over a saddle. Of two humps in a hop that mirror each other only one was climbed.", "steps": [{"minimum_eV": 0.0, "height_A": 2.24, "nearest_neighbours_A": {"C": [1.91]}}, {"hop": "climbed", "top_eV": 5.46, "images_height_A": [2.24, 1.97, 1.59, 1.18, 0.84, 0.3, -0.21, -0.67, -1.12, -1.59, -1.97, -2.24], "images_eV": [0.0, 0.36, 1.19, 1.73, 2.83, 4.25, 5.46, 3.65, 1.93, 1.19, 0.37, 0.0], "images_cell_moment_muB": [1.0, 1.0, 1.0, 1.0, 1.0, 0.0, 1.0, 0.0, 1.0, 1.0, 1.0, 1.0]}, {"minimum_eV": 0.0, "height_A": -2.24, "nearest_neighbours_A": {"C": [1.91]}}], "crosses_this_far_from_the_axis_A": 0.1}, "structures": {"about": "Cartesian positions in Å, from r²SCAN+rVV10, of the guest and then of 24 of the sheet's atoms about its way.", "cell": [[14.737, 0.0, 0.0], [-7.368, 12.762, 0.0], [0.0, 0.0, 14.0]], "empty": ["C 1.19 -0.51 0.00", "C -1.14 1.99 0.00", "C 0.15 1.28 0.00", "C -1.18 3.46 0.00", "C 1.15 -1.98 0.00", "C 2.40 -2.75 0.00", "C 2.46 0.05 0.00", "C 3.68 -0.68 0.00", "C 1.28 2.10 0.00", "C 2.53 1.46 0.00", "C 0.02 4.22 0.00", "C 1.25 3.53 0.00", "C 3.66 -2.09 0.00", "C 3.73 2.15 0.00", "C -3.73 -0.74 0.00", "C -3.72 -2.15 0.00", "C -2.50 -2.86 0.00", "C -2.50 -0.04 0.00", "C -1.37 -0.79 0.00", "C -3.65 2.10 0.00", "C -2.43 1.38 0.00", "C 0.00 -4.21 0.00", "C -1.28 -2.15 0.00", "C -0.02 -2.80 0.00"], "landing_from_above": ["Br 0.00 0.56 2.50", "C 1.02 -0.77 -0.03", "C -1.22 2.20 0.49", "C 0.00 1.67 0.95", "C -1.22 3.59 0.19", "C 1.18 -2.16 -0.14", "C 2.43 -2.85 -0.13", "C 2.26 0.00 0.09", "C 3.57 -0.70 0.01", "C 1.22 2.21 0.49", "C 2.39 1.42 0.28", "C 0.00 4.31 0.15", "C 1.22 3.59 0.19", "C 3.64 -2.12 -0.08", "C 3.63 2.11 0.14", "C -3.57 -0.70 0.01", "C -3.64 -2.12 -0.08", "C -2.43 -2.85 -0.13", "C -2.26 0.00 0.09", "C -1.02 -0.77 -0.03", "C -3.64 2.11 0.14", "C -2.39 1.42 0.28", "C 0.00 -4.31 -0.19", "C -1.18 -2.16 -0.14", "C 0.00 -2.92 -0.18"], "top_of_the_path": ["Br -0.06 -0.03 -0.57", "C 1.48 -0.82 -0.14", "C -1.25 2.20 -0.26", "C 0.03 1.69 -0.09", "C -1.24 3.60 -0.05", "C 1.28 -2.18 -0.29", "C 2.49 -2.87 -0.08", "C 2.55 0.00 0.08", "C 3.75 -0.72 0.19", "C 1.28 2.21 0.11", "C 2.49 1.44 0.16", "C 0.00 4.28 0.14", "C 1.26 3.61 0.21", "C 3.71 -2.14 0.11", "C 3.71 2.14 0.27", "C -3.77 -0.73 -0.40", "C -3.74 -2.16 -0.29", "C -2.52 -2.90 -0.40", "C -2.60 -0.06 -0.84", "C -1.73 -1.00 -1.47", "C -3.68 2.11 -0.26", "C -2.47 1.39 -0.52", "C -0.01 -4.24 -0.27", "C -1.35 -2.23 -0.84", "C -0.03 -2.84 -0.54"]}, "run_times": ["r²SCAN+rVV10 relaxations of the perfect sheet's unit in VASP, at eight lattice constants (2 atoms): 292 s on 8 vCPUs (AMD EPYC).", "r²SCAN+rVV10 relaxation in VASP, with any trials of other spin states, 4 runs (71 to 72 atoms): 1,853 to 12,320 s each on 16 vCPUs (AMD EPYC).", "a search for resting places and paths, by the learned potential PET-MAD-S 1.6 (72 atoms): 403 s on 8 vCPUs (Intel Xeon).", "r²SCAN+rVV10 relaxation of one image across its path, in VASP, 10 runs (72 atoms): 1,153 to 4,012 s each on 16 vCPUs (AMD EPYC, Intel Xeon).", "r²SCAN+rVV10 search for a saddle in VASP, with the guest's vibrations and any trials of other spin states there (72 atoms): 5,442 s on 16 vCPUs (AMD EPYC).", "single points in VASP, with any trials of other spin states, by r²SCAN+rVV10, rev-vdW-DF2, RPBE+D3(0), 3 runs (71 to 72 atoms): 6,072 to 10,283 s each on 16 vCPUs (AMD EPYC, Intel Xeon).", "single points in VASP, with any trials of other spin states, by r²SCAN+rVV10, HSE06+D3(BJ), 3 runs (71 to 72 atoms): 3,742 to 5,513 s each on 32 vCPUs (AMD EPYC, Intel Xeon).", "single points in VASP, with any trials of other spin states, by r²SCAN+rVV10 (71 atoms): 5,045 s on 16 vCPUs (AMD EPYC).", "the guest's vibrations by finite differences, in r²SCAN+rVV10, in VASP (72 atoms): 2,815 s on 16 vCPUs (AMD EPYC).", "single points in VASP, with any trials of other spin states, by r²SCAN+rVV10, rev-vdW-DF2, RPBE+D3(0), 2 runs (1 to 2 atoms): 169 to 364 s each on 8 vCPUs (AMD EPYC).", "single points in VASP, with any trials of other spin states, by r²SCAN+rVV10, HSE06+D3(BJ), 2 runs (1 to 2 atoms): 125 to 276 s each on 8 vCPUs (AMD EPYC).", "single points in VASP, with any trials of other spin states, by r²SCAN+rVV10 (1 atoms): 458 s on 8 vCPUs (AMD EPYC).", "r²SCAN+rVV10 relaxation in VASP, with any trials of other spin states (2 atoms): 178 s on 8 vCPUs (AMD EPYC)."]}